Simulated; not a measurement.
{"formula": "NaNi2P3O10", "space_group": "P2_1/m", "property": "electric field gradients and quadrupole couplings", "method": {"name": "r²SCAN+U (U = 2.4 eV on Ni)", "program": "our DFT code", "known_error": "In our tests on 74 crystals, none a known magnet or with a U, 83 quadrupole couplings lay typically 10% from the measured ones, but small ones can be far off, and in four salts with nearly degenerate d orbitals Fe's Mössbauer splittings were mostly 1.6 to 3 times too large."}, "notes": ["The gradients are for atoms at rest. Vzz is the tensor's principal value of largest size. A coupling is the size of eQVzz/h, for the isotope's tabulated quadrupole moment Q (Stone, IAEA, INDC(NDS)-0833, 2021). A site's number counts its element's sites in the structure's order.", "The gradient at Ni is less sure than the known error says. In our repeats of gradients over 0.3 × 10²¹ V/m² that passed our other checks, our DFT code's and VASP's sizes differed by over a quarter at 17 of 48 sites of Ni and 12 of 44 of Ir, against 4% of all others.", "The gradients are those of the magnetic state, whose order, uneven filling of the orbitals or slight distortion can give a site a gradient or an asymmetry that the structure's symmetry forbids. Where it makes a site's atoms differ, the largest is given. An NQR line leaves out the hyperfine field of that order, which would split it.", "The remaining notes are on the crystal's structure and ground state.", "In our tests on oxides of divalent Mn or Ni, the gap in r²SCAN with a U was mostly too narrow, by up to 1.8 eV.", "r²SCAN+U can choose the wrong magnetic order, or give one to a crystal that really has none."], "structure": {"cell": {"a": 4.668, "b": 8.422, "c": 8.958, "beta": 97.99}, "sites": [["Na", "2a", 0, 0, 0], ["Ni", "4f", 0.0456, 0.0713, 0.3428], ["P", "2e", 0.3355, 0.25, 0.8143], ["P", "2e", 0.4817, 0.25, 0.1535], ["P", "2e", 0.6065, 0.25, 0.5375], ["O", "2e", 0.2967, 0.25, 0.4566], ["O", "2e", 0.5344, 0.25, 0.9755], ["O", "2e", 0.5889, 0.25, 0.7147], ["O", "2e", 0.7961, 0.25, 0.2306], ["O", "4f", 0.166, 0.0992, 0.7961], ["O", "4f", 0.2302, 0.5983, 0.49], ["O", "4f", 0.3206, 0.0991, 0.1788]], "relaxed_in": "r²SCAN+U (U = 2.4 eV on Ni)", "starting_structure": "a calculated one from the Materials Project"}, "values": {"sites": {"Na": {"Vzz_1e21_V_per_m2": 2.97, "asymmetry": 0.48, "Vzz_axis": "at 88° to its shortest bond (to O)", "isotope": "23Na", "quadrupole_coupling_size_MHz": 7.47, "highest_NQR_line_MHz": 3.88}, "Ni": {"Vzz_1e21_V_per_m2": -0.99, "asymmetry": 0.5, "isotope": "61Ni", "quadrupole_coupling_size_MHz": 3.9, "highest_NQR_line_MHz": 2.03}, "P1": {"Vzz_1e21_V_per_m2": -6.15, "asymmetry": 0.49}, "P2": {"Vzz_1e21_V_per_m2": 7.12, "asymmetry": 0.18}, "P3": {"Vzz_1e21_V_per_m2": 5.74, "asymmetry": 0.03}, "O1": {"Vzz_1e21_V_per_m2": 9.91, "asymmetry": 0.36, "isotope": "17O", "quadrupole_coupling_size_MHz": 6.14, "highest_NQR_line_MHz": 1.8}, "O2": {"Vzz_1e21_V_per_m2": 13.5, "asymmetry": 0.45, "isotope": "17O", "quadrupole_coupling_size_MHz": 8.36, "highest_NQR_line_MHz": 2.42}, "O3": {"Vzz_1e21_V_per_m2": 13.9, "asymmetry": 0.37, "isotope": "17O", "quadrupole_coupling_size_MHz": 8.63, "highest_NQR_line_MHz": 2.52}, "O4": {"Vzz_1e21_V_per_m2": 9.8, "asymmetry": 0.4, "isotope": "17O", "quadrupole_coupling_size_MHz": 6.07, "highest_NQR_line_MHz": 1.77}, "O5": {"Vzz_1e21_V_per_m2": 9.94, "asymmetry": 0.46, "isotope": "17O", "quadrupole_coupling_size_MHz": 6.15, "highest_NQR_line_MHz": 1.78}, "O6": {"Vzz_1e21_V_per_m2": 9.89, "asymmetry": 0.65, "isotope": "17O", "quadrupole_coupling_size_MHz": 6.12, "highest_NQR_line_MHz": 1.72}, "O7": {"Vzz_1e21_V_per_m2": 9.31, "asymmetry": 0.34, "isotope": "17O", "quadrupole_coupling_size_MHz": 5.77, "highest_NQR_line_MHz": 1.69}}}, "ground_state": {"method": "r²SCAN+U", "program": "our DFT code", "energy_above_hull_meV_per_atom": 2, "magnetic_order": "antiferromagnetic"}, "run_times": {"this_property": ["Our DFT code, r²SCAN+U single point with electric field gradients (32 atoms, 108 k-points, spin-polarised): 1.8 min on 16 vCPUs (Intel Xeon)."]}}